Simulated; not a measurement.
{"formula": "AgZnVO4", "space_group": "I-4", "property": "point defect", "of": {"defect": "Co on Zn's site"}, "method": {"name": "r²SCAN supercell at one k-point, searched from several starting structures in PBEsol, relaxed in VASP, given its energies by single points in our DFT code, corrected for its size, and set against HSE06's band edges", "program": "VASP 6.6.1 for the supercells' structures, with our DFT code for their energies, our DFT code for the band edges and the permittivity, and pydefect 0.10.1 for the correction", "known_error": "Twenty-nine levels of Ti to Cu, nearly all in tetrahedral semiconductors, were 0.2 eV from measured ones on average, but both in gaps of over 3.5 eV were 0.8 too high; formation energies were 0.5 eV off for Schottky and Frenkel pairs, nearly all in halides, and a like calculation of neutral oxygen vacancies was 0.8 eV off. All those tests but the oxygen vacancies' had VASP's energies for the supercells, and not our DFT code's. The cells weren't relaxed again in our DFT code, which would usually change the energies only slightly. A capture's relaxation and emission peak are more sensitive to that."}, "notes": ["Charges from +3 to −1 were calculated, in a supercell of 56 atoms whose images lie 10.2 Å apart. There, at one mean-value k-point, away from Γ, VASP relaxed 25 defect structures with PBEsol, and then, with r²SCAN, the best at each charge that the defect held. A relaxation stops, often at its first step in the second functional, once it is predicted to gain under 4 meV more in the first or 8 meV in the second, and that gain is counted. One that runs out of steps may have up to 50 meV left. The size correction (after Kumagai and Oba) uses a static permittivity of 7.2 to 9.7 by axis.", "The remaining notes are on the crystal's structure and ground state.", "r²SCAN puts Cu's and Ag's filled d levels too high, so such a compound's gap is typically 0.8 to 1.5 eV too narrow, and can close."], "caution": "Some of these results are doubtful; see the notes after them.", "structure": {"cell": {"a": 5.113, "c": 8.162}, "sites": [["Ag", "2a", 0, 0, 0], ["Zn", "2b", 0, 0, 0.5], ["V", "2c", 0, 0.5, 0.25], ["O", "8g", 0.1582, 0.2746, 0.3704]], "relaxed_in": "r²SCAN", "starting_structure": "a calculated one from the Alexandria database"}, "values": {"host_band_gap_eV": 3.77, "stable_charges": [2, 1, 0], "further_charges_may_be_stable": true, "transition_levels": [{"charges": "+2/+1", "above_valence_band_eV": 0.28, "below_conduction_band_eV": 3.49}, {"charges": "+1/0", "above_valence_band_eV": 1.31, "below_conduction_band_eV": 2.46}], "formation_energy_with_fermi_level_at_valence_band_top_eV": {"+2": -0.56, "+1": -0.29, "0": 1.02, "-1": 5.03}, "formation_energy_with_fermi_level_in_mid_gap_eV": 1.02, "growth_for_these_energies": {"chemical_potentials_from_elements_at_0_K_eV": {"Co": -2.6, "Zn": -2.58}, "in_equilibrium_with": ["the phases into which the crystal would decompose, in its place", "elemental Ag", "solid Ag₃VO₄ from the Materials Project", "solid Zn₃V₂O₈ from the Materials Project", "solid AgCoO₂ from the Materials Project", "solid Zn₂V₂O₇ from the Materials Project"]}, "unpaired_electrons": {"+2": 5, "+1": 4, "0": 3}, "capture_of_a_carrier": {"charge_before": 1, "captures": "electron", "zero_phonon_line_eV": 2.46, "relaxation_energy_eV": 0.48, "mean_phonon_energy_meV": 86, "huang_rhys_factor": null, "classical_barrier_to_nonradiative_capture_eV": null, "emission_peak_if_radiative_eV": 1.98, "emission_width_at_300_K_eV": 0.5}}, "ground_state": {"method": "r²SCAN", "program": "our DFT code", "energy_above_hull_meV_per_atom": 19, "magnetic_order": "none"}, "notes_on_the_results": {"notes": ["Aligned by the mean electrostatic potential, HSE06's valence-band top lies 0.79 eV below r²SCAN's, and its conduction-band bottom 0.55 eV above r²SCAN's, whose gap is 2.43 eV with the supercell's settings. Unless it is said below, a deep level stays put while those edges move, so its depth changes by that edge's shift.", "The formation energies and levels are from single points in our DFT code with r²SCAN, at the same k-point, on the structures that VASP relaxed: the perfect cell's and the defect's at charges of +3, +2, +1, 0 and −1. The elements' energies are our DFT code's too, as the chemical potentials are. The structures, the spins, the orbitals that decide which states count and the relaxation that follows a capture are VASP's. So are r²SCAN's own gap and band edges above, and the energy by which the perfect crystal traps a carrier, which therefore compares only roughly with the energies here.", "No negative state was found to be stable in the gap (though the crossing (0/−1) lies only 0.24 eV inside the conduction band).", "At a charge of +1, with four unpaired electrons and 74% of the atoms' spin on one Co, it has 4 O at 1.85 Å, where Zn had 4 O at 1.94 Å. At a charge of 0, with three unpaired electrons and 89% of the atoms' spin on one Co, it has 4 O at 1.91 Å, where Zn had 4 O at 1.94 Å. At a charge of +2, with five unpaired electrons and 61% of the atoms' spin on one Co, it has 4 O at 1.82 Å, where Zn had 4 O at 1.94 Å.", "By these energies the crystal can't form from O₂ at 1000 K and 1 bar (−1.10 eV for O), so, of the growths that its competing phases allow, the one that needs the least of that gas is taken, whether or not it is the best. These energies put the crystal 19 meV per atom above its competing phases of other formulas, which is within the functional's error, so it is taken as level with them, which narrows the chemical potentials' range or fixes them.", "At a charge of +1 the defect can capture an electron from the conduction-band bottom, which frees 2.46 eV. The atoms then move, by 1.5 amu^½ Å in mass-weighted distance, and give 0.48 eV to phonons, so the emission peaks at 1.98 eV. Of that relaxation, 0.25 eV is the correction for the cell's size, mostly for the ions' polarisation beyond it. The motion and its forces are only those within the cell. By the forces that set off that motion, the phonons' mean energy is 86 meV. That makes the band 0.48 eV wide at half its height in the cold, and 0.50 eV at 300 K. The classical barrier to capture and the Huang–Rhys factor are too sensitive to the small forces that were left on the initial structure to be given. Any error in HSE06's gap passes into these energies. Stiff modes rule the phonons' mean energy, so a Huang–Rhys factor made from it would be a lower bound. This isn't the light of a transition within Co's own d or f shells, which wasn't calculated. The electron is taken from its band's edge, though by this method it first traps itself in this crystal, by 0.17 eV, which would lower the zero-phonon line by as much. In our tests in GaN, this method's emission peaks were 0.15 to 0.9 eV too low.", "Where Co has a partly filled d or f shell, its levels are less sure, since r²SCAN misplaces such a shell. At a charge of +3 a state with four unpaired electrons lay lowest in PBEsol, but had some of its charge in a band. So the one that was kept, with no unpaired electrons, may be an excited state, and that charge more stable than it seems. That near the valence-band top, and at so high a charge, (+2/+1) may not lie in the gap at all, given the error of the correction for the cell's size.", "With the Fermi level at the valence-band top, the formation energy is 0.75 eV at a charge of +3. By these runs that charge is never stable, and in a larger cell the defect may not keep it.", "With the Fermi level less than 0.29 eV above the valence-band top its energy is below zero, so it would form until it had pushed the Fermi level back.", "At a charge of −1, where it isn't stable, the last carriers may be the band's own, which only so small a cell holds near the defect. The level (+2/+1) lies inside r²SCAN's own valence band, and would leave the gap if it moved with that edge to HSE06's. By this method, the last hole at a charge of +2 is bound hardly more deeply, if at all, than one that traps itself in the perfect crystal, which gains 0.53 eV with its self-interaction avoided. So it may belong or pass to the host, and that charge may not be stable. Only the nearest neighbours are listed, so longer bonds may be left out. In such a compound of V, HSE06's gap may be too wide as well as too narrow, and the levels' depths err with it. The edges' error also passes into the formation energies of charged states, and of those with a shallow or localised carrier."]}, "run_times": {"this_property": ["Our DFT code, r²SCAN single point (7 atoms, 5×5×5 k-mesh): 8 s on 4 vCPUs (Intel Xeon).", "Our DFT code, HSE06 single point with band energies (7 atoms, 5×5×5 k-mesh, bands at 3 k-points): 27 s on 16 vCPUs (AMD EPYC).", "Our DFT code, r²SCAN single point with band energies (7 atoms, 6×6×6 k-mesh, bands at 4 k-points): 11 s on 4 vCPUs (Intel Xeon).", "Our DFT code, r²SCAN DFPT Γ-point phonons, permittivity and Born charges with their ground state (7 atoms, 128 k-points, further k-points of its own for the field's response): 17 s on 16 vCPUs (AMD EPYC).", "pydefect, finite-size charge corrections, 27 runs: 1 to 4 s each on 4 vCPUs, summing to 62 s.", "Our DFT code, r²SCAN single point, 6 runs (56 atoms, 1 k-point): from 27 s to 2.1 min (spin-polarised, charged cell) on 4 vCPUs (Intel Xeon), summing to 7.8 min.", "Its runs, timed or not, include those on the perfect crystal, and any on an element, but not those behind its hull of competing phases."]}}